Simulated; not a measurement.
{"formula": "YScTe2", "space_group": "R-3m", "property": "orbital make-up of the electronic states", "method": {"name": "r²SCAN+rVV10, with Löwdin's projections of the states", "program": "our DFT code", "known_error": "In our tests on 61 crystals, our DFT code and VASP agreed within 0.05 eV on a centre and 1 point on a share nine times in ten, but another choice of orbitals often changes a share by 10 to 60% of itself, and typically moves a centre by 0.1 eV, or by 0.3 for an early metal's d and 0.7 for a metal's p."}, "notes": ["Our DFT code projects the states on free atoms' orbitals, made orthogonal by Löwdin's method, and our own script averages over energy, so counts and shares are approximate.", "A shell's centre is the mean energy of the middle 80% of its filled states, over all its element's atoms, and its marks are the means around their 10% and 90% points. Its count includes its share of the bonds, so a formally empty shell has one too.", "Energies are from the Fermi level, and states are counted down to −17 eV. A shell may have gaps between its marks, so its centre is a mean and needn't be a level. Weight in a distant band can pull a mark far out, and the centre too.", "Densities of states are of both spins, and are converged to about 5%, except beside narrow peaks and in dips. Those at the Fermi level are averaged over about 0.1 eV, so beside a steep edge they take in its tail.", "The rest of the states lies in shells that aren't named, such as most elements' outer s, or in no orbital, as between the atoms. Most metals' empty p shells aren't projected on, so their neighbours' counts and shares take in part of that weight.", "The d shells of Y and Sc are wide enough to take in part of the neighbours' states, so their weight in the filled states and at the Fermi level can be too high.", "These states are calculated without spin–orbit coupling, which would split Te 5p."], "caution": "The crystal's structure or ground state is in some doubt; see the notes after the results.", "structure": {"cell": {"a": 4.242, "c": 20.806}, "sites": [["Y", "3a", 0, 0, 0], ["Sc", "3b", 0, 0, 0.5], ["Te", "6c", 0, 0, 0.245]], "relaxed_in": "r²SCAN+rVV10", "starting_structure": "a calculated one from the Alexandria database"}, "values": {"filled_shells": {"Y 4d": {"electrons_per_atom": 2.3, "centre_eV": null, "lower_mark_eV": null, "upper_mark_eV": -0.3}, "Sc 3d": {"electrons_per_atom": 2.0, "centre_eV": -2.72, "lower_mark_eV": -7.4, "upper_mark_eV": -0.2}, "Te 5s": {"electrons_per_atom": 1.6, "centre_eV": -13.0, "lower_mark_eV": -13.5, "upper_mark_eV": -12.5}, "Te 5p": {"electrons_per_atom": 4.6, "centre_eV": -4.69, "lower_mark_eV": -6.1, "upper_mark_eV": -3.6}}, "states_at_the_fermi_level_per_eV_per_atom": 0.66, "mean_states_per_eV_per_atom_in_ranges_from_the_fermi_level": {"−1.5 to 0 eV": 0.32, "−0.3 to 0 eV": 0.57, "0 to 0.3 eV": 0.75, "0 to 1.5 eV": 1.46}, "shares_at_the_fermi_level_percent": {"Sc 3d": 53, "Y 4d": 32, "Te 5p": 6, "Te 5s": 1, "the rest": 8}, "states_at_the_fermi_level_per_eV_per_atom_of_its_element": {"Y 4d": 0.86, "Sc 3d": 1.41, "Te 5s": 0.009, "Te 5p": 0.075}}, "ground_state": {"method": "r²SCAN+rVV10", "program": "our DFT code", "energy_above_hull_meV_per_atom": 59, "magnetic_order": "none"}, "notes_on_the_results": {"notes": ["Part of Y 4d lies far down, among the s bands, which pull its lower mark down to −9.6 eV, and can pull its centre too, which comes out at −3.46 eV, so neither is given as a value.", "Within 1.5 eV of the Fermi level the density of states, per eV and atom and averaged over about 0.1 eV, is highest (2.26) at +1.00 eV. Within 1.5 eV of the Fermi level it is lowest (0.094) at the lower end of that range.", "The remaining notes are on the crystal's structure and ground state.", "Another structure of this formula, one from OQMD in space group P-3m1, lies 45 meV per atom below the crystal."]}, "run_times": {"this_property": ["Our DFT code, r²SCAN+rVV10 single point with density of states (4 atoms, 10×10×10 k-mesh, 18×18×18 k-mesh for the density of states): 15 s on 16 vCPUs (Intel Xeon)."]}}